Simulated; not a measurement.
{"formula": "Tl3Mn2Br3Cl4", "space_group": "Immm", "property": "magnetic ground state among collinear orders", "method": {"name": "r²SCAN+U+rVV10 (U = 1.7 eV on Mn)", "program": "dft", "known_error": "On oxides and halides with a U in our tests, it told rightly whether a magnet has a net moment or is an antiferromagnet in 158 of 184, missed measured ordered moments by 0.3 μB on average, and gave an order to 10 of 11 that really have none. Its competing phases and elements may have used any of our builds. Put on one zero, their energies agreed within 0.13 meV per atom in nine of ten, but about one magnetic run in fifty ended in another state."}, "notes": ["The moments are spins alone, and a site's is that within a sphere whose radius is about 0.4 of its atom's shortest bond.", "The values with spin–orbit coupling rest on a further run, with no atom moved and the spins started along c. All the others leave it out.", "In our tests on five chlorides and bromides, the gap in r²SCAN with a U was up to 1.5 eV too narrow.", "With spin–orbit coupling a gap in r²SCAN+U+rVV10 is usually too narrow, so it needn't be nearer the real one than the gap without."], "caution": "Some of these results are doubtful; see the notes after them.", "structure": {"cell": {"a": 4.944, "b": 5.278, "c": 26.233}, "sites": [["Tl", "2a", 0, 0, 0], ["Tl", "4i", 0, 0, 0.1835], ["Mn", "4i", 0, 0, 0.3955], ["Br", "2c", 0.5, 0.5, 0], ["Br", "4j", 0.5, 0, 0.0966], ["Cl", "4i", 0, 0, 0.3019], ["Cl", "4j", 0.5, 0, 0.3995]], "relaxed_in": "r²SCAN+U+rVV10 (U = 1.7 eV on Mn)", "starting_structure": "a calculated one from the Alexandria database"}, "values": {"magnetic_order": "antiferromagnetic", "kind_of_order_is_decided_in_this_method": true, "net_moment_μB_per_formula_unit": 0.0, "site_moments_μB": {"Mn": [4.39, -4.39]}, "with_spin_orbit": {"sizes_of_spin_moments_μB": {"Mn": 4.39}}, "without_it_on_the_same_k_points": {"sizes_of_spin_moments_μB": {"Mn": 4.39}}, "list_of_orders": [{"order": "the ground state's order (spins opposed in all of the Mn–Mn pairs at 4.96 Å, all at 5.29 Å and all at 5.51 Å)", "energy_meV_per_magnetic_atom": -37}, {"order": "spins opposed in all of the Mn–Mn pairs at 4.96 Å, all at 5.29 Å and none at 5.51 Å", "energy_meV_per_magnetic_atom": -34}, {"order": "spins opposed in none of the Mn–Mn pairs at 4.96 Å, all at 5.29 Å and all at 5.51 Å", "energy_meV_per_magnetic_atom": -25}, {"order": "spins opposed in all of the Mn–Mn pairs at 4.96 Å, none at 5.29 Å and all at 5.51 Å", "energy_meV_per_magnetic_atom": -24}, {"order": "parallel spins", "energy_meV_per_magnetic_atom": 0}]}, "ground_state": {"method": "r²SCAN+U+rVV10", "program": "dft", "energy_above_hull_meV_per_atom": 49}, "notes_on_the_results": {"notes": ["By their coarse meshes of k-points, the list's energies can be several meV off.", "Spins are opposed in all of the Mn–Mn pairs at 4.94 Å and in all at 5.28 Å. The pairs that Br or Cl bridges at over 140° are Mn–Cl–Mn at 4.94 Å (175°), all opposed; and Mn–Br–Mn at 5.28 Å (171°) and 5.48 Å (180°), all opposed.", "This is the lowest state found from ten collinear starts. The list's distances and energies, per Mn, are from rougher runs with fewer k-points, on the structure relaxed from parallel spins. With the two compared states relaxed and with the full k-points, this state lies 38 meV per Mn below parallel spins. The list leaves out further states, from −19.6 up."]}}